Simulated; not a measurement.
{"formula": "Sm3Au3Bi4", "space_group": "I-43d", "property": "point defect", "of": {"defect": "interstitial H"}, "method": {"name": "DD-RSH-CAM supercell at one k-point, with the atoms held where r²SCAN+rVV10 left them after a search in PBEsol, and corrected for its size", "program": "VASP 6.6.1, with our DFT code for the band gap and the permittivities, and pydefect 0.10.1 for the correction", "known_error": "Hydrogen's levels were 0.13 eV from measured ones on average in eight semiconductors."}, "notes": ["Charges from +1 to −1 were calculated, in a supercell of 60 atoms whose images lie 10.1 Å apart. There, at one mean-value k-point, away from Γ, VASP relaxed eleven defect structures with PBEsol, and then, with r²SCAN+rVV10, the best at each charge that the defect held. A relaxation stops, often at its first step in the second functional, once it is predicted to gain under 4 meV more in the first or 8 meV in the second, and that gain is counted. One that runs out of steps may have up to 50 meV left. The size correction (after Kumagai and Oba) uses a static permittivity of 36.", "Only its likeliest places were calculated, so a lower one may have been missed. Only the nearest neighbours are listed, so longer bonds may be left out.", "The remaining notes are on the crystal's structure and ground state.", "Sm is calculated as trivalent, with its 4f electrons held in the core, so their moment and levels are left out. Its PAW file is pslibrary's, regenerated with an added f projector that was set by agreement with VASP.", "Sm's empty 4f level may really lie below the conduction band, and narrow the gap.", "Without spin–orbit coupling, the gap in r²SCAN+rVV10 of a compound of Pb, Bi or Po can be far wider than the real one, as it is in PbTe and Bi₂Te₃."], "caution": "The crystal's structure or ground state is in some doubt; see the notes after the results.", "structure": {"cell": {"a": 10.136}, "sites": [["Sm", "12a", 0.375, 0, 0.25], ["Au", "12b", 0.875, 0, 0.25], ["Bi", "16c", 0.0896, 0.0896, 0.0896]], "relaxed_in": "r²SCAN+rVV10", "starting_structure": "a calculated one from the Materials Project"}, "values": {"host_band_gap_eV": 0.6}, "ground_state": {"method": "r²SCAN+rVV10", "program": "our DFT code", "energy_above_hull_meV_per_atom": 0, "magnetic_order_without_4f_moments": "none"}, "notes_on_the_results": {"notes": ["VASP then ran DD-RSH-CAM on three of the defect's structures and on the perfect cell, with the atoms held. Those are the states that were stable in r²SCAN or might become so, and the hybrid hasn't tested any other charge. The valence-band top is the perfect cell's highest level, moved by r²SCAN's step from its k-point to the true top, and the gap of 0.6 eV is DD-RSH-CAM's by our DFT code. Spin–orbit coupling is left out, and may narrow that gap by up to about 1 eV. The 4f electrons of Sm are held in the core, so any band edge, level or trapping that they would bring is left out. DD-RSH-CAM's share of exact exchange falls from 100% at short range to 3% at long range, which is the inverse of the crystal's electronic permittivity, and is half way between at 0.4 Å. Where a band edge is made of d levels whose shell isn't full, DD-RSH-CAM's gap can be far too wide: by 1 to 3 eV in the monoxides from MnO to NiO (Liu et al., 2020, J. Phys.: Condens. Matter 32, 015502). In our tests it is 0.7 eV too wide in TiO₂, whose shell is empty, and in LiCoO₂, whose cobalt has no moment, it is 6.5 eV where HSE06 gives 4.2.", "A charge of −1 isn't counted, since its last carriers are probably the band's own, which only so small a cell holds near the defect.", "As the Fermi level rises through the gap, the defect's charge seems to go from +1 to −1. (+1/−1) isn't settled, and came out 0.53 eV above the valence-band top and 0.07 eV below the conduction-band bottom. It takes more than one electron at once, but there the charge 0 lies 0.00 eV higher, so near that a negative U isn't shown.", "Counting from the valence-band top, the study from r²SCAN+rVV10's energies, in HSE06's gap of 0.8 eV, has (+1/0) at 0.68 eV. That puts (+1/0) 0.09 eV below HSE06's conduction-band bottom.", "At a charge of +1, it has 1 Au at 1.71 Å and 2 Sm at 2.45 Å. At a charge of −1, it has 1 Au at 1.91 Å and 2 Sm at 2.25 to 2.31 Å.", "The remaining notes are on the crystal's structure and ground state.", "A further run in VASP shows that spin–orbit coupling may open, close or invert a gap in the ground state."]}, "run_times": {"this_property": ["Our DFT code, r²SCAN DFPT permittivity and Born charges with their ground state (20 atoms, 5×5×5 k-mesh, 10×10×10 k-mesh for the field's response in a reduced basis): 9.5 min on 16 vCPUs (AMD EPYC).", "Our DFT code, RPA@r²SCAN dielectric matrix at one q-point with its ground state (20 atoms, 1 k-point, 2,172 empty bands, 100 eV screening cutoff): 56 s on 16 vCPUs (Intel Xeon).", "Our DFT code, DD-RSH-CAM single point (20 atoms, 3×3×3 k-mesh): 2.4 min on 16 vCPUs (Intel Xeon).", "Our DFT code, DD-RSH-CAM's screened stand-in single point with band energies (20 atoms, 3×3×3 k-mesh, bands at 1 k-point): 3.1 min on 16 vCPUs (Intel Xeon).", "Our DFT code, r²SCAN single point, 2 runs (20 atoms): 16 s (3×3×3 k-mesh) and 39 s (5×5×5 k-mesh) on 4 vCPUs (Intel Xeon).", "Our DFT code, r²SCAN single point with band energies, 2 runs (20 atoms, 4×4×4 k-mesh): 16 s (bands at 20 k-points) and 30 s (bands at 19 k-points) on 16 vCPUs (Intel Xeon).", "Our DFT code, r²SCAN single point with band energies (20 atoms, 32 k-points, bands at 4 k-points): 34 s on 4 vCPUs (Intel Xeon).", "Our DFT code, HSE06 single point with band energies (20 atoms, 3×3×3 k-mesh, bands at 1 k-point): 1.7 min on 16 vCPUs (AMD EPYC).", "Our DFT code, r²SCAN DFPT Γ-point phonons, permittivity and Born charges with their ground state (20 atoms, 5×5×5 k-mesh, 10×10×10 k-mesh for the field's response in a reduced basis): 19 min on 32 vCPUs (Intel Xeon).", "pydefect, finite-size charge corrections, 13 runs: 2 to 3 s each on 4 vCPUs (AMD EPYC), summing to 36 s.", "Its runs, timed or not, include those on the perfect crystal, and the semilocal search for the defect's structures."]}}